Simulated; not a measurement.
{"formula": "Ba2Nb3WO12", "space_group": "R-3m", "property": "effective masses", "method": {"name": "r²SCAN+U without spin–orbit coupling or phonons, as the bare bands' conductivity masses, averaged over each edge's carriers at 300 K", "program": "The DFT code and BoltzTraP2 26.3.1"}, "notes": ["A carrier's mass is the harmonic mean over directions.", "The distance to the next band is the least at one k-point, among the states within 0.1 eV of the edge.", "Spin–orbit coupling on its heavy atoms can change the masses markedly.", "The moments are held in their order, which a real crystal may have lost at 300 K. Another order, even of nearly the same energy, can halve or double a heavy mass.", "These masses can depend strongly on the U, and with the same U two codes differed by a quarter in one of our tests. Real carriers in such a crystal may hop as small polarons, which are left out.", "The remaining notes are on the crystal's structure and ground state.", "The gap in r²SCAN+U may be too narrow, but a U on Mo or W can also open a gap in a crystal that is really a metal.", "The magnetic orders were compared without spin–orbit coupling, which is strong on W, and can change which is lowest.", "r²SCAN+U can choose the wrong magnetic order, or give one to a crystal that really has none.", "A U can give moments to a compound with one d electron that really has none, as it does the metal SrVO₃, and VO₂, whose ions really pair."], "caution": "Some of these results are doubtful; see the notes after them.", "values": {"electron_mass_mₑ": 0.83, "electron_masses_by_direction_mₑ": {"in the ab plane": 1.1, "along c": 0.58}, "electron_density_of_states_mass_mₑ": 1.3, "effective_density_of_conduction_states_at_300_K_per_cm3": 3.5e+19, "distance_to_the_next_conduction_band_of_its_spin_eV": 0.0, "hole_mass_mₑ": 16, "hole_masses_by_direction_mₑ": {"in the ab plane": 13, "along c": 25}, "hole_density_of_states_mass_mₑ": 16, "effective_density_of_valence_states_at_300_K_per_cm3": 1.5e+21, "distance_to_the_next_valence_band_of_its_spin_eV": 2.1}, "structure": {"cell": {"a": 7.42, "c": 17.767}, "sites": [["Ba", "6c", 0, 0, 0.3267], ["Nb", "9d", 0.5, 0, 0.5], ["W", "3a", 0, 0, 0], ["O", "18h", 0.1225, 0.8775, 0.1931], ["O", "18h", 0.1293, 0.8707, 0.9413]], "relaxed_in": "r²SCAN+U (U = 3 eV on W)", "starting_structure": "a calculated one from the Alexandria database"}, "ground_state": {"method": "r²SCAN+U", "program": "dft", "energy_above_hull_meV_per_atom": 120, "magnetic_order": "antiferromagnetic"}, "notes_on_the_results": {"notes": ["Two bands of one spin meet at the conduction bottom, to within 5 meV.", "The magnetic cell is twice as large as the crystal's primitive cell. That folds the bands, so the next band can be the same one, brought from another wavevector.", "The remaining notes are on the crystal's structure and ground state.", "The spins lie 7.3 Å or more apart and hardly couple, so they would be paramagnetic at all but the lowest temperatures.", "The ground state's band edges weren't searched for again with spin–orbit coupling, so its gap with that may be too wide."], "on_the_method": {"known_error": "We have no test on magnets or on bands as narrow as its holes', whose masses depend strongly on the functional and the U, and whose real carriers often hop as small polarons."}}, "run_times": {"this_property": ["r²SCAN+U single point with band energies, 6 runs (36 atoms, 98 k-points, spin-polarised): from 18 s (bands at 1 k-point) to 3.6 min (bands at 320 k-points) on 16 vCPUs (AMD EPYC), summing to 9.4 min.", "BoltzTraP2, band interpolation and Boltzmann transport (36 atoms, 12 bands, 195 irreducible k-points): 4 s on 4 vCPUs (Intel Xeon).", "Together these used 2.5 vCPU-hours."]}}